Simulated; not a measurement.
{"formula": "ScCuAuAl", "space_group": "F-43m", "property": "orbital make-up of the electronic states", "method": {"name": "r²SCAN, with Löwdin's projections of the states", "program": "our DFT code", "known_error": "In our tests on 61 crystals, our DFT code and VASP agreed within 0.05 eV on a centre and 1 point on a share nine times in ten, but another choice of orbitals often changes a share by 10 to 60% of itself, and typically moves a centre by 0.1 eV, or by 0.3 for an early metal's d and 0.7 for a metal's p."}, "notes": ["Our DFT code projects the states on free atoms' orbitals, made orthogonal by Löwdin's method, and our own script averages over energy, so counts and shares are approximate.", "A shell's centre is the mean energy of the middle 80% of its filled states, over all its element's atoms, and its marks are the means around their 10% and 90% points. Its count includes its share of the bonds, so a formally empty shell has one too.", "Energies are from the Fermi level, and states are counted down to −12 eV, or −17 for Sc 3d and Al 3p. A shell may have gaps between its marks, so its centre is a mean and needn't be a level. Weight in a distant band can pull a mark far out, and the centre too.", "Densities of states are of both spins, and are converged to about 5%, except beside narrow peaks and in dips. Those at the Fermi level are averaged over about 0.1 eV, so beside a steep edge they take in its tail.", "The rest of the states lies in shells that aren't named, such as most elements' outer s, or in no orbital, as between the atoms. Most metals' empty p shells aren't projected on, so their neighbours' counts and shares take in part of that weight.", "The d shell of Sc is wide enough to take in part of the neighbours' states, so its weight in the filled states and at the Fermi level can be too high.", "These states are calculated without spin–orbit coupling, which would split Au 5d."], "values": {"filled_shells": {"Sc 3d": {"electrons_per_atom": 2.0, "centre_eV": -2.46, "lower_mark_eV": -6.2, "upper_mark_eV": -0.2}, "Cu 3d": {"electrons_per_atom": 9.7, "centre_eV": -3.18, "lower_mark_eV": -3.9, "upper_mark_eV": -2.4}, "Au 5d": {"electrons_per_atom": 9.5, "centre_eV": -5.62, "lower_mark_eV": -6.4, "upper_mark_eV": -4.1}, "Al 3p": {"electrons_per_atom": 2.8, "centre_eV": -3.27, "lower_mark_eV": -6.6, "upper_mark_eV": -0.6}}, "states_at_the_fermi_level_per_eV_per_atom": 0.38, "mean_states_per_eV_per_atom_in_ranges_from_the_fermi_level": {"−1.5 to 0 eV": 0.45, "−0.3 to 0 eV": 0.47, "0 to 0.3 eV": 0.29, "0 to 1.5 eV": 0.28}, "shares_at_the_fermi_level_percent": {"Sc 3d": 47, "Al 3p": 23, "Cu 3d": 8, "Au 5d": 6, "the rest": 16}, "states_at_the_fermi_level_per_eV_per_atom_of_its_element": {"Sc 3d": 0.71, "Cu 3d": 0.12, "Au 5d": 0.09, "Al 3p": 0.35}}, "structure": {"cell": {"a": 6.369}, "sites": [["Sc", "4a", 0, 0, 0], ["Cu", "4c", 0.25, 0.25, 0.25], ["Au", "4d", 0.75, 0.75, 0.75], ["Al", "4b", 0.5, 0.5, 0.5]], "relaxed_in": "r²SCAN", "starting_structure": "a calculated one from the Alexandria database"}, "ground_state": {"method": "r²SCAN", "program": "our DFT code", "energy_above_hull_meV_per_atom": 48, "magnetic_order": "none"}, "notes_on_the_results": {"notes": ["Within 1.5 eV of the Fermi level the density of states, per eV and atom and averaged over about 0.1 eV, is highest (0.49) at −0.20 eV. Within 1.5 eV of the Fermi level it is lowest (0.19) at +0.50 eV."]}, "run_times": {"this_property": ["Our DFT code, r²SCAN single point with density of states (4 atoms, 10×10×10 k-mesh, 18×18×18 k-mesh for the density of states): 19 s on 4 vCPUs (AMD EPYC)."]}}